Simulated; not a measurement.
{"formula": "Li2ScTiO4", "space_group": "Imm2", "property": "band gap", "method": {"name": "HSE06, without phonons or spin–orbit coupling", "program": "dft", "known_error": "In our tests on seven magnetic oxides of Ti or V, HSE06's gap was 0.9 to 2.2 eV wider than the measured one."}, "notes": ["Whether the gap is direct is judged in the zone of the magnetic cell, which is twice as large as the crystal's primitive cell and folds its bands.", "HSE06 can hold up moments and open a false gap in a compound that is really a metal, as many with one d electron or a mixed valence are.", "The remaining notes are on the crystal's structure and ground state.", "r²SCAN+U can choose the wrong magnetic order, or give one to a crystal that really has none.", "A U can give moments to a compound with one d electron that really has none, as it does the metal SrVO₃, and VO₂, whose ions really pair.", "With a U, an order of the d orbitals can distort a crystal far more than it really does."], "caution": "The crystal's structure or ground state is in some doubt; see the notes after the results.", "values": {"band_gap_eV": 1.84, "gap_type": "indirect", "least_direct_gap_eV": 1.88, "sizes_of_the_largest_moments_within_atomic_spheres_μB": {"Ti": 0.67}}, "structure": {"cell": {"a": 4.041, "b": 4.214, "c": 9.077}, "sites": [["Li", "2a", 0, 0, 0], ["Li", "2b", 0, 0.5, 0.2949], ["Sc", "2a", 0, 0, 0.5315], ["Ti", "2b", 0, 0.5, 0.767], ["O", "2a", 0, 0, 0.2869], ["O", "2a", 0, 0, 0.7629], ["O", "2b", 0, 0.5, 0.5358], ["O", "2b", 0, 0.5, 0.9968]], "relaxed_in": "r²SCAN+U (U = 1.4 eV on Ti)", "starting_structure": "a calculated one, made by putting other elements into a structure from the Materials Project or the Crystallography Open Database and relaxing it with the learned potential PET-OMat"}, "ground_state": {"method": "r²SCAN+U", "program": "dft", "energy_above_hull_meV_per_atom": 6, "band_gap_eV": 0.99, "magnetic_order": "antiferromagnetic"}, "notes_on_the_results": {"notes": ["The remaining notes are on the crystal's structure and ground state.", "The crystal's relaxation began in space group I-4m2 with 8 atoms in the primitive cell, and didn't keep that symmetry.", "The pattern of the opposed spins is in doubt, since the order that was lowest in rougher runs seems to lack a change of structure by which the ground state gained.", "Against the structure on which the magnetic orders were first compared, the lowest one's relaxation strains the crystal by up to 2.4% and shifts atoms by up to 0.21 Å."]}, "run_times": {"this_property": ["HSE06 single point with band energies (16 atoms, 60 k-points, bands at 6 k-points, spin-polarised): 69 s on 16 vCPUs (Intel Xeon)."]}}